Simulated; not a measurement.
{"formula": "BaMoO4", "space_group": "Pnma", "property": "electronic permittivity and Born charges", "method": {"name": "HSE06 perturbation theory, with the ions held, on the structure from r²SCAN", "program": "dft", "known_error": "In our tests of HSE06 on 19 crystals without moments, the electronic permittivity was typically 2% from the measured one, and at worst 35% too low."}, "notes": ["The indices and the reflectance, at normal incidence, hold well below the gap and above the vibrations, and the polarisability is by Clausius and Mossotti's relation. A single permittivity is a mean over directions, and the single index and the reflectance follow from the mean electronic permittivity. The principal indices are listed lowest first, and the birefringence is their spread.", "Tensors have x along a and y in the plane of a and b, and a Born tensor is that of the atom at its site's listed position, with a row for each direction of the field. An element's sites are numbered in the structure's order.", "The remaining notes are on the crystal's structure and ground state.", "In a wide-gap oxide of Ti, V, Nb, Ta, Mo or W, the gap in r²SCAN is typically 0 to 15% below the measured edge of absorption, by our tests."], "caution": "Some of these results are doubtful; see the notes after them.", "values": {"electronic_permittivity": 3.16, "refractive_index": 1.78, "principal_refractive_indices": [1.77, 1.776, 1.783], "birefringence": 0.013, "reflectance_below_the_gap": 0.078, "electronic_polarisability_Å3_per_formula_unit": 10.2, "electronic_permittivity_tensor": [[3.18, 0, 0], [0, 3.15, 0], [0, 0, 3.13]], "born_charges_e": [{"site": "Ba", "mean": 2.91, "tensor": [[3.01, 0, -0.54], [0, 2.69, 0], [-0.48, 0, 3.02]]}, {"site": "Mo", "mean": 3.79, "tensor": [[3.85, 0, 0.25], [0, 3.9, 0], [0.03, 0, 3.62]]}, {"site": "O1", "mean": -1.6, "tensor": [[-1.64, 0, 0.95], [0, -0.92, 0], [0.98, 0, -2.25]]}, {"site": "O2", "mean": -1.65, "tensor": [[-2.84, 0, 0.93], [0, -0.82, 0], [0.87, 0, -1.31]]}, {"site": "O3", "mean": -1.72, "tensor": [[-1.19, 0.09, -0.18], [0.03, -2.43, 0.89], [-0.09, 0.87, -1.54]]}]}, "structure": {"cell": {"a": 9.087, "b": 5.952, "c": 7.575}, "sites": [["Ba", "4c", 0.1812, 0.25, 0.1612], ["Mo", "4c", 0.0551, 0.25, 0.6866], ["O", "4c", 0.1896, 0.25, 0.5201], ["O", "4c", 0.3752, 0.25, 0.9008], ["O", "8d", 0.0764, 0.0057, 0.8179]], "relaxed_in": "r²SCAN", "starting_structure": "a guess, made by putting other elements into another crystal's structure, and relaxing or resizing it with learned potentials"}, "ground_state": {"method": "r²SCAN", "program": "dft", "energy_above_hull_meV_per_atom": 41, "magnetic_order": "none"}, "notes_on_the_results": {"notes": ["The structure's stability wasn't tested in HSE06. In r²SCAN a vibration at Γ is imaginary, at 58i cm⁻¹.", "The remaining notes are on the crystal's structure and ground state.", "The crystal lies 41 meV per atom above another structure of this formula, a measured one (COD 2300459) in space group I4_1/a."]}, "run_times": {"this_property": ["HSE06 single point (24 atoms, 8 k-points): 14 s on 16 vCPUs (AMD EPYC).", "HSE06 DFPT permittivity and Born charges with their ground state (24 atoms, 8 k-points, further k-points of its own for the field's response): 72 s on 16 vCPUs (AMD EPYC).", "Together these used 23 vCPU-minutes."]}}